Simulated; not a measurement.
{"formula": "MgIn5Ga", "space_group": "P4/mmm", "property": "electric field gradients and quadrupole couplings", "method": {"name": "r²SCAN", "program": "dft", "known_error": "In our tests on 74 crystals, 83 quadrupole couplings of various elements lay typically 10% from the measured ones, and within 25% four times in five, though small ones can be far off."}, "notes": ["The gradients are for atoms at rest. Vzz is the tensor's principal value of largest size. A coupling is the size of eQVzz/h, for the isotope's tabulated quadrupole moment Q (Stone, IAEA, INDC(NDS)-0833, 2021). A site's number counts its element's sites in the structure's order.", "Spin–orbit coupling is left out, which can move the gradients at and beside In. In our tests it moved some heavy elements' by next to nothing, and Bi's in Bi₂Se₃ by over half.", "At Mg, In1 and In2, a coarser mesh of k-points may change the gradient by up to a quarter, or by 0.04 × 10²¹ V/m² where it is small."], "caution": "Some of these results are doubtful; see the notes after them.", "structure": {"cell": {"a": 4.509, "c": 8.545}, "sites": [["Mg", "1a", 0, 0, 0], ["In", "1c", 0.5, 0.5, 0], ["In", "4i", 0, 0.5, 0.2788], ["Ga", "1b", 0, 0, 0.5]], "relaxed_in": "r²SCAN", "starting_structure": "a calculated one from the Alexandria database"}, "values": {"sites": {"Mg": {"Vzz_1e21_V_per_m2": 0.14, "asymmetry": 0.0, "isotope": "25Mg", "quadrupole_coupling_size_MHz": 0.678, "highest_NQR_line_MHz": 0.204}, "In1": {"Vzz_1e21_V_per_m2": 4.68, "asymmetry": 0.0, "isotope": "115In", "quadrupole_coupling_size_MHz": 87.4, "highest_NQR_line_MHz": 14.6}, "In2": {"Vzz_1e21_V_per_m2": -4.98, "asymmetry": 0.46, "isotope": "115In", "quadrupole_coupling_size_MHz": 92.9, "highest_NQR_line_MHz": 15.2}, "Ga": {"Vzz_1e21_V_per_m2": 0.91, "asymmetry": 0.0, "Vzz_axis": "along c", "isotope": "69Ga", "quadrupole_coupling_size_MHz": 3.76, "highest_NQR_line_MHz": 1.88}}}, "ground_state": {"method": "r²SCAN", "program": "dft", "energy_above_hull_meV_per_atom": 56, "magnetic_order": "none"}, "notes_on_the_results": {"notes": ["At Ga, a coarser mesh of k-points changes the gradient by 16%.", "By Löwdin's projections, Ga's p orbital along the axis of Vzz holds 0.65 electrons, and the two across it 0.69 each on average. These counts move charge from anions to cations, so they compare only between sites with like neighbours, and to about 0.03 electron. In our tests an imbalance of under 0.2 electron followed the gradient poorly."]}, "run_times": {"this_property": ["r²SCAN single point with electric field gradients (7 atoms, 2,250 k-points): 7 s on 16 vCPUs (AMD EPYC).", "r²SCAN single point with electric field gradients (7 atoms, 1,000 k-points): 17 s on 4 vCPUs (AMD EPYC).", "r²SCAN single point (7 atoms, 486 k-points): 11 s on 4 vCPUs (AMD EPYC).", "Together these used 3.7 vCPU-minutes."]}}